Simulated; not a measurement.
{"formula": "Ti2V2Co", "space_group": "I4/mmm", "property": "Bader charges", "method": {"name": "r²SCAN, with Bader's analysis of the density", "program": "our DFT code", "known_error": "In our tests on over 100 crystals, our DFT code's and VASP's mean charges of an element differed by 0.01 e in the median, and by about 0.3 e at most, in perchlorates, where our DFT code's match a calculation with all the electrons."}, "notes": ["A Bader charge is not an oxidation state: in a salt it's usually smaller, and in an alloy it also counts how the atoms share the space.", "Our own script averages the atoms' charges, and gives any maximum of the density on a bond between two like atoms of a non-metal or metalloid to those atoms.", "Electrons between the atoms, as in an electride, count as an atom's unless the density has a maximum there.", "The remaining notes are on the crystal's structure and ground state.", "r²SCAN puts the magnetic metals Cr, Fe and Co too low in energy beside many of their compounds, so one that has been made can seem unstable, most of all where that element is among its competing phases.", "r²SCAN can give a metal moments that are too large, or that the real one lacks, and can choose the wrong order."], "caution": "The crystal's structure or ground state is in some doubt; see the notes after the results.", "values": {"mean_charges_e": {"Ti": 1.05, "V": -0.3, "Co": -1.5}, "mean_basin_volumes_Å3": {"Ti": 11.1, "V": 14.7, "Co": 18.1}}, "structure": {"cell": {"a": 3.028, "c": 15.175}, "sites": [["Ti", "4e", 0, 0, 0.4024], ["V", "4e", 0, 0, 0.2071], ["Co", "2a", 0, 0, 0]], "relaxed_in": "r²SCAN", "starting_structure": "a calculated one from the Alexandria database"}, "ground_state": {"method": "r²SCAN", "program": "our DFT code", "energy_above_hull_meV_per_atom": 18, "magnetic_order": "antiferromagnetic", "kind_of_order_is_decided_in_this_method": false}, "notes_on_the_results": {"notes": ["The remaining notes are on the crystal's structure and ground state.", "The magnetic order is undecided, since the lowest states are too close to rank with confidence."]}, "run_times": {"this_property": ["Our DFT code, r²SCAN single point with Bader charges (10 atoms, 800 k-points, spin-polarised): 50 s on 16 vCPUs (AMD EPYC)."]}}